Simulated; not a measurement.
{"formula": "LiScC", "space_group": "F-43m", "property": "spin–orbit splittings at the band edges", "method": {"name": "r²SCAN with spin–orbit coupling", "program": "dft", "known_error": "In our tests on 11 semiconductors with no atom heavier than tellurium, r²SCAN's split-off energies were typically 5% under the measured ones (in Carrier and Wei, arXiv:cond-mat/0403409), while its gaps are usually too narrow, and its spin splittings have had only one test against measurement (Sakano et al., arXiv:1205.3005)."}, "notes": ["The bands, and so the gap, were made self-consistent with spin–orbit coupling, with no atom moved.", "The remaining notes are on the crystal's structure and ground state.", "In an intermetallic compound, boride, carbide or silicide of a transition metal, the gap in r²SCAN can be too wide as well as too narrow."], "values": {"r²SCAN_gap_without_the_coupling_eV": 1.27, "r²SCAN_gap_with_the_coupling_eV": 1.26, "valence_top_at": "X", "conduction_bottom_at": "X", "valence_spin_splitting_meV": 0, "valence_spin_splitting_coefficient_α_eV_Å": "under 0.05", "conduction_spin_splitting_meV": 0, "conduction_spin_splitting_coefficient_α_eV_Å": "under 0.05"}, "structure": {"cell": {"a": 5.307}, "sites": [["Li", "4a", 0, 0, 0], ["Sc", "4b", 0.5, 0.5, 0.5], ["C", "4c", 0.25, 0.25, 0.25]], "relaxed_in": "r²SCAN", "starting_structure": "a calculated one from the Alexandria database"}, "ground_state": {"method": "r²SCAN", "program": "dft", "energy_above_hull_meV_per_atom": 27, "magnetic_order": "none"}, "notes_on_the_results": {"notes": ["Without the coupling, neither edge is a threefold level that lies clear of the other bands, so no split-off energy is given.", "Spins at the valence edge: the band's two branches lie within 1 meV of each other. Near X they have no splitting that is linear in k, or one with a coefficient under 0.05 eV Å.", "Spins at the conduction edge: the band's two branches lie within 1 meV of each other. Near X they have no splitting that is linear in k, or one with a coefficient under 0.05 eV Å. The fit gives about 0.028, which is too small to be resolved here."]}, "run_times": {"this_property": ["r²SCAN+SOC single point with band energies (3 atoms, 6×6×6 k-mesh, with a search for the band edges over many further k-points): 8 s on 4 vCPUs (Intel Xeon)."]}}